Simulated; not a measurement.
{"material": "PtSi on InAs(001)", "family": "semiconductors under one contact", "design": {"semiconductor": "InAs", "face": "(001)", "contact": "PtSi"}, "name": "PtSi on InAs(001)", "semiconductor": "InAs", "semiconductor_face": "(001)", "contact": "PtSi", "contact_structure": "MnP type", "contact_space_group": "Pnma", "spin": "none, so any magnetic order is left out", "terminating_element": null, "segregated_element": null, "method": "Periodic cells of alternating semiconductor and contact, each with two interfaces and its own orientation of the contact, which takes the strain. The learned potential PET-MAD chose each cell's endings and arrangement. Our DFT code then relaxed all but the semiconductor's middle in r²SCAN (PAW, 480 eV). A barrier joins r²SCAN's Fermi level to the bulk's HSE06 band edges through the electrostatic potential in that middle, with spin–orbit coupling in the valence edge. It and the interface energy are means of the cell's two interfaces. The interface energy is against the bulk semiconductor and the strained contact, whose strain energy is the learned potential's, at the chemical potentials given, which are in the middle of any range that is left free, and against the pure element for any added atoms. That with no reservoir has each cell at the potentials that favour it least, of those that the two crystals allow. A relaxation has settled once its forces are under 0.12 eV/Å and the next step promises under 0.03 eV, or once they are under 0.35 eV/Å and two steps have gained under 0.03 eV.", "check_against_measurements": {"summary": "The calculated electron barriers were compared with 84 published values, for cleanly laid metals and a few silicides on 16 semiconductors, and their difference between two semiconductors under one contact was 0.42 eV off (root mean square), or 0.38 eV without two partly finished cases. Diamond, SiC, GaN and ZnO were then set aside, as their barriers had been 0.6 to 1.2 eV off in separate checks of changing the contact, and on the other eleven it was 0.30 eV off, against 0.58 eV for predicting none, with barriers that were 0.16 eV too low on average, and nearly 0.4 eV on ZnS, ZnTe and CdTe. The difference between two contacts on one III–V crystal was worse than predicting none, and so was that between two nitrides or other such compounds on Si or Ge. On Ge, counting a later comparison, six of the seven contacts that were calculated under 0.35 eV measure 0.49 to 0.60. The ordered alloys, InAs, GaSb, AlSb, AlP, BP, BAs, BeTe, CdSe, the polar faces of CdS, compound contacts on any of these but Si and Ge, hole barriers, interface energies and the effect of changing the face are unchecked.", "properties": {"electron barrier": {"bar": "missed, with an error in a change of 0.42 eV, against a bar of 0.40 and 1.50 for predicting no change, once two partly finished cases are counted", "least_change_taken_as_resolved": "0.45 eV"}}, "failed": {"a barrier's change between two contacts on one III–V crystal": "an error in a change of 0.22 eV, against a bar of 0.40 and 0.17 for predicting no change", "a barrier's change between two nitrides or other such compounds on Si or Ge": "an error in a change of 0.36 eV, against a bar of 0.40 and 0.26 for predicting no change"}}, "notes": ["arsenic's chemical potential is against its layers as r²SCAN relaxed them, which lie much further apart than in grey arsenic", "every interface is clean and at 0 K; the search lets the outer 3 to 4 Å of each crystal mix, which for a reactive metal can take up most or all of the contact, as that may be only 11 Å thick", "the search is short and can miss the lowest arrangement, and the barriers have no image lowering or band bending", "the k-mesh is shifted to leave out the zone's centre, so states at a band's very edge aren't sampled; a negative barrier means that the Fermi level lies in the band, and its size is rough", "VASP supplied the band edges' small steps from the k-mesh to the true extrema, and the spin–orbit shift"], "caution": "Some of these results are doubtful; see the notes after them.", "electron_barrier_eV": -0.38, "hole_barrier_eV": 0.63, "hse06_band_gap_eV": 0.25, "interface_energy_J_per_m2": 0.67, "interface_energy_with_no_reservoir_J_per_m2": 1.31, "values_are": "means over the cells", "cells_without_a_result": 0, "barrier_standard_error_eV": 0.08, "barrier_standard_error_is": "from the 0.14 eV by which such a contact's cells usually scatter", "chemical_potentials_against_the_elements_eV": {"In": -0.39, "As": -0.39, "Pt": -0.69, "Si": -0.69}, "cells": [{"contact_face": "(100)", "contact_strains_percent": [2.7, 1.4], "area_angstrom2": 111.9, "formula": "As50In57Pt50Si40", "electron_barrier_eV": -0.39, "hole_barrier_eV": 0.64, "interface_energy_J_per_m2": 0.59, "rough_electron_barriers_at_the_semiconductors_upper_and_lower_faces_from_the_field_in_its_middle_eV": [-0.46, -0.32], "k_mesh": [4, 2, 1], "largest_force_eV_per_angstrom": 0.107, "relaxation_settled": true, "thickest_mixed_layer_angstrom": 0.0, "contact_atoms": 90, "contact_atoms_over_3.6_angstrom_from_the_semiconductors": 59, "structure_from_the_learned_potential": {"lattice_angstrom": [[4.319, 4.319, 0.0], [-12.957, 12.957, 0.0], [-4.221, 0.972, 39.694]], "species": ["Pt", "Pt", "Pt", "Pt", "Pt", "Pt", "Pt", "Pt", "Pt", "Pt", "Si", "Si", "Si", "Si", "Si", "Si", "Si", "Si", "Si", "Si", "Pt", "Pt", "Pt", "Pt", "Pt", "Pt", "Pt", "Pt", "Pt", "Pt", "In", "In", "As", "As", "In", "In", "In", "In", "In", "As", "As", "As", "As", "As", "As", "In", "In", "In", "In", "In", "In", "As", "As", "As", "As", "As", "As", "In", "In", "In", "In", "In", "In", "As", "As", "As", "As", "As", "As", "In", "In", "In", "In", "In", "In", "As", "As", "As", "As", "As", "As", "In", "In", "In", "In", "In", "In", "As", "As", "As", "As", "As", "As", "In", "In", "In", "In", "In", "In", "As", "As", "As", "As", "As", "As", "In", "In", "In", "In", "In", "In", "As", "As", "As", "As", "As", "As", "In", "In", "In", "In", "In", "In", "As", "As", "As", "As", "As", "As", "In", "In", "In", "In", "In", "In", "In", "In", "Pt", "Pt", "Pt", "Pt", "Pt", "Pt", "Pt", "Pt", "Pt", "Pt", "Si", "Si", "Si", "Si", "Si", "Si", "Si", "Si", "Si", "Si", "Pt", "Pt", "Pt", "Pt", "Pt", "Pt", "Pt", "Pt", "Pt", "Pt", "Si", "Si", "Si", "Si", "Si", "Si", "Si", "Si", "Si", "Si", "Pt", "Pt", "Pt", "Pt", "Pt", "Pt", "Pt", "Pt", "Pt", "Pt", "Si", "Si", "Si", "Si", "Si", "Si", "Si", "Si", "Si", "Si"], "cartesian_positions_angstrom": [[2.345, 3.92, -16.442], [-5.512, 11.782, -16.452], [-2.865, 9.177, -16.442], [-1.557, 2.714, -16.405], [-11.938, 13.001, -16.338], [-6.824, 7.929, -16.388], [-8.05, 14.313, -16.321], [-0.264, 6.573, -16.345], [-9.432, 10.5, -16.303], [-4.179, 5.325, -16.315], [0.68, 2.329, -15.345], [-4.532, 7.619, -15.313], [-7.199, 10.196, -15.257], [-2.007, 5.055, -15.194], [-9.718, 12.763, -15.086], [1.532, 5.967, -14.543], [-8.8, 16.364, -14.399], [-1.05, 8.62, -14.434], [-3.588, 11.301, -14.394], [-6.262, 13.742, -14.328], [-1.079, 3.26, -13.765], [-6.148, 8.536, -13.748], [1.84, 3.745, -13.746], [-5.88, 11.467, -13.739], [-3.278, 9.006, -13.74], [-11.502, 13.696, -13.658], [-8.895, 11.006, -13.617], [-0.71, 6.359, -13.599], [-3.799, 5.98, -13.58], [-8.505, 14.2, -13.53], [-3.283, 3.629, -12.172], [-0.805, 1.042, -12.114], [0.137, 4.485, -12.047], [-4.837, 9.914, -12.032], [-6.009, 6.393, -11.883], [-6.604, 15.118, -11.677], [-10.248, 14.87, -11.483], [-2.359, 6.748, -11.407], [-7.439, 10.975, -11.365], [-6.626, 8.568, -10.147], [-6.581, 13.026, -9.946], [2.484, 4.149, -9.94], [-10.749, 12.811, -9.901], [-2.133, 8.866, -9.918], [-2.293, 4.5, -9.874], [0.078, 4.311, -8.553], [-4.459, 8.709, -8.524], [-4.393, 12.879, -8.446], [-8.63, 12.912, -8.316], [-0.07, 8.684, -8.283], [-12.808, 12.929, -8.269], [-8.634, 10.717, -6.877], [-8.638, 15.075, -6.818], [-4.33, 6.578, -6.883], [-4.335, 10.772, -6.88], [0.022, 2.207, -6.903], [0.009, 6.439, -6.917], [-2.16, 10.797, -5.344], [-6.478, 10.797, -5.344], [2.16, 6.478, -5.344], [-2.16, 6.478, -5.344], [-10.797, 10.797, -5.344], [2.16, 2.16, -5.344], [-6.478, 8.638, -3.818], [-6.478, 12.957, -3.818], [-2.16, 4.319, -3.818], [-2.16, 8.638, -3.818], [-10.797, 12.957, -3.818], [2.16, 4.319, -3.818], [0.0, 8.638, -2.29], [-4.319, 8.638, -2.29], [-8.638, 17.276, -2.29], [0.0, 4.319, -2.29], [-4.319, 12.957, -2.29], [-8.638, 12.957, -2.29], [-4.319, 6.478, -0.764], [-4.319, 10.797, -0.764], [0.0, 2.16, -0.764], [0.0, 6.478, -0.764], [-8.638, 10.797, -0.764], [-8.638, 15.116, -0.764], [2.16, 6.478, 0.764], [-2.16, 6.478, 0.764], [-10.797, 10.797, 0.764], [2.16, 2.16, 0.764], [-2.16, 10.797, 0.764], [-6.478, 10.797, 0.764], [-2.16, 4.319, 2.29], [-2.16, 8.638, 2.29], [-10.797, 12.957, 2.29], [2.16, 4.319, 2.29], [-6.478, 8.638, 2.29], [-6.478, 12.957, 2.29], [-8.638, 17.276, 3.818], [0.0, 4.319, 3.818], [-4.319, 12.957, 3.818], [-8.638, 12.957, 3.818], [0.0, 8.638, 3.818], [-4.319, 8.638, 3.818], [0.0, 2.16, 5.344], [0.0, 6.478, 5.344], [-8.638, 10.797, 5.344], [-8.638, 15.116, 5.344], [-4.319, 6.478, 5.344], [-4.319, 10.797, 5.344], [-10.808, 10.822, 6.865], [2.151, 2.177, 6.866], [-2.158, 10.774, 6.842], [-6.48, 10.807, 6.848], [2.163, 6.505, 6.862], [-2.149, 6.453, 6.871], [2.157, 4.349, 8.383], [-2.09, 8.641, 8.389], [-10.918, 12.973, 8.403], [-2.074, 4.313, 8.43], [-6.459, 8.628, 8.386], [-6.502, 12.952, 8.414], [-8.732, 13.008, 9.829], [-4.271, 8.522, 9.833], [-4.305, 12.945, 9.863], [-4.234, 4.282, 9.92], [0.087, 4.349, 10.001], [4.211, 4.425, 10.012], [-8.895, 10.852, 11.406], [-8.939, 15.104, 11.433], [-4.165, 6.458, 11.465], [0.019, 6.511, 11.528], [-4.159, 10.653, 11.533], [0.088, 2.222, 11.63], [-6.876, 15.368, 12.943], [-2.128, 2.706, 12.99], [-1.894, 10.204, 13.048], [-2.105, 6.503, 13.205], [-4.574, 12.812, 13.239], [-10.77, 14.698, 13.385], [-5.366, 9.384, 13.657], [-7.97, 11.914, 13.691], [-1.257, 8.464, 15.068], [-10.342, 12.462, 15.04], [-2.335, 4.475, 15.106], [-6.406, 13.68, 15.082], [-9.061, 16.289, 15.089], [-0.018, 1.944, 15.15], [-5.094, 7.163, 15.233], [-7.567, 9.704, 15.238], [-3.712, 11.04, 15.262], [1.43, 5.863, 15.285], [1.654, 3.587, 15.78], [-0.828, 6.218, 15.842], [-8.686, 14.084, 15.836], [-3.412, 8.757, 15.955], [-5.956, 11.413, 16.021], [-4.095, 5.37, 16.565], [-9.376, 10.665, 16.63], [-12.031, 13.245, 16.664], [-1.563, 2.818, 16.786], [-6.7, 7.98, 16.864], [-9.671, 12.869, 17.753], [-1.88, 5.085, 17.813], [0.76, 2.528, 17.839], [-1.382, 8.058, 17.844], [-6.57, 13.234, 17.829], [-4.411, 7.626, 17.903], [-7.058, 10.231, 17.902], [-9.199, 15.842, 17.892], [-3.959, 10.637, 17.979], [1.174, 5.476, 17.983], [3.406, 5.124, 18.798], [0.798, 7.71, 18.814], [-1.74, 10.28, 18.827], [-4.399, 12.888, 18.839], [-6.99, 15.492, 18.749], [-0.118, 4.237, 19.578], [-2.676, 6.851, 19.548], [-5.304, 9.431, 19.583], [-7.916, 12.069, 19.5], [-10.492, 14.637, 19.545], [0.205, 2.009, 20.587], [-2.367, 4.636, 20.539], [-4.958, 7.225, 20.613], [-7.58, 9.856, 20.566], [-10.163, 12.407, 20.497], [1.522, 5.906, 20.67], [-1.077, 8.511, 20.595], [-3.692, 11.115, 20.67], [-6.29, 13.724, 20.571], [-8.863, 16.294, 20.651], [1.868, 3.62, 21.643], [-0.692, 6.238, 21.623], [-3.296, 8.851, 21.65], [-5.91, 11.475, 21.61], [-8.51, 14.042, 21.605], [-1.527, 2.681, 22.403], [-4.127, 5.349, 22.351], [-6.721, 7.952, 22.356], [-9.354, 10.552, 22.335], [-11.962, 13.112, 22.392]]}, "structure_relaxed_in_r2scan": {"lattice_angstrom": [[4.319, 4.319, 0.0], [-12.957, 12.957, 0.0], [-4.232, 0.968, 39.626]], "species": ["Pt", "Pt", "Pt", "Pt", "Pt", "Pt", "Pt", "Pt", "Pt", "Pt", "Si", "Si", "Si", "Si", "Si", "Si", "Si", "Si", "Si", "Si", "Pt", "Pt", "Pt", "Pt", "Pt", "Pt", "Pt", "Pt", "Pt", "Pt", "In", "In", "As", "As", "In", "In", "In", "In", "In", "As", "As", "As", "As", "As", "As", "In", "In", "In", "In", "In", "In", "As", "As", "As", "As", "As", "As", "In", "In", "In", "In", "In", "In", "As", "As", "As", "As", "As", "As", "In", "In", "In", "In", "In", "In", "As", "As", "As", "As", "As", "As", "In", "In", "In", "In", "In", "In", "As", "As", "As", "As", "As", "As", "In", "In", "In", "In", "In", "In", "As", "As", "As", "As", "As", "As", "In", "In", "In", "In", "In", "In", "As", "As", "As", "As", "As", "As", "In", "In", "In", "In", "In", "In", "As", "As", "As", "As", "As", "As", "In", "In", "In", "In", "In", "In", "In", "In", "Pt", "Pt", "Pt", "Pt", "Pt", "Pt", "Pt", "Pt", "Pt", "Pt", "Si", "Si", "Si", "Si", "Si", "Si", "Si", "Si", "Si", "Si", "Pt", "Pt", "Pt", "Pt", "Pt", "Pt", "Pt", "Pt", "Pt", "Pt", "Si", "Si", "Si", "Si", "Si", "Si", "Si", "Si", "Si", "Si", "Pt", "Pt", "Pt", "Pt", "Pt", "Pt", "Pt", "Pt", "Pt", "Pt", "Si", "Si", "Si", "Si", "Si", "Si", "Si", "Si", "Si", "Si"], "cartesian_positions_angstrom": [[2.382, 3.899, -16.481], [-5.461, 11.774, -16.456], [-2.838, 9.186, -16.431], [-1.568, 2.71, -16.425], [-11.929, 13.005, -16.313], [-6.834, 7.926, -16.367], [-8.02, 14.296, -16.314], [-0.218, 6.559, -16.363], [-9.41, 10.5, -16.282], [-4.194, 5.359, -16.267], [0.651, 2.35, -15.357], [-4.568, 7.631, -15.274], [-7.195, 10.212, -15.258], [-2.003, 5.068, -15.222], [-9.732, 12.764, -15.062], [1.516, 6.029, -14.496], [-8.827, 16.42, -14.346], [-1.07, 8.64, -14.399], [-3.606, 11.326, -14.355], [-6.298, 13.767, -14.324], [-1.118, 3.298, -13.797], [-6.176, 8.591, -13.721], [1.807, 3.798, -13.822], [-5.908, 11.5, -13.738], [-3.308, 9.028, -13.742], [-11.518, 13.749, -13.676], [-8.912, 10.979, -13.61], [-0.746, 6.388, -13.622], [-3.799, 5.968, -13.564], [-8.536, 14.244, -13.557], [-3.281, 3.612, -12.177], [-0.797, 1.078, -12.137], [0.157, 4.479, -12.092], [-4.816, 10.014, -12.024], [-5.981, 6.359, -11.914], [-6.627, 15.069, -11.687], [-10.268, 14.823, -11.486], [-2.355, 6.741, -11.402], [-7.481, 11.019, -11.378], [-6.585, 8.572, -10.198], [-6.572, 13.019, -9.908], [2.459, 4.142, -9.981], [-10.723, 12.767, -9.883], [-2.14, 8.873, -9.912], [-2.296, 4.512, -9.861], [0.083, 4.282, -8.563], [-4.451, 8.688, -8.532], [-4.365, 12.861, -8.468], [-8.623, 12.901, -8.297], [-0.066, 8.676, -8.277], [-12.821, 12.913, -8.306], [-8.629, 10.696, -6.865], [-8.636, 15.077, -6.81], [-4.335, 6.574, -6.869], [-4.331, 10.76, -6.881], [0.022, 2.185, -6.896], [0.006, 6.42, -6.908], [-2.16, 10.797, -5.344], [-6.478, 10.797, -5.344], [2.16, 6.478, -5.344], [-2.16, 6.478, -5.344], [-10.797, 10.797, -5.344], [2.16, 2.16, -5.344], [-6.478, 8.638, -3.818], [-6.478, 12.957, -3.818], [-2.16, 4.319, -3.818], [-2.16, 8.638, -3.818], [-10.797, 12.957, -3.818], [2.16, 4.319, -3.818], [0.0, 8.638, -2.29], [-4.319, 8.638, -2.29], [-8.638, 17.276, -2.29], [0.0, 4.319, -2.29], [-4.319, 12.957, -2.29], [-8.638, 12.957, -2.29], [-4.319, 6.478, -0.764], [-4.319, 10.797, -0.764], [0.0, 2.16, -0.764], [0.0, 6.478, -0.764], [-8.638, 10.797, -0.764], [-8.638, 15.116, -0.764], [2.16, 6.478, 0.764], [-2.16, 6.478, 0.764], [-10.797, 10.797, 0.764], [2.16, 2.16, 0.764], [-2.16, 10.797, 0.764], [-6.478, 10.797, 0.764], [-2.16, 4.319, 2.29], [-2.16, 8.638, 2.29], [-10.797, 12.957, 2.29], [2.16, 4.319, 2.29], [-6.478, 8.638, 2.29], [-6.478, 12.957, 2.29], [-8.638, 17.276, 3.818], [0.0, 4.319, 3.818], [-4.319, 12.957, 3.818], [-8.638, 12.957, 3.818], [0.0, 8.638, 3.818], [-4.319, 8.638, 3.818], [0.0, 2.16, 5.344], [0.0, 6.478, 5.344], [-8.638, 10.797, 5.344], [-8.638, 15.116, 5.344], [-4.319, 6.478, 5.344], [-4.319, 10.797, 5.344], [-10.804, 10.814, 6.882], [2.152, 2.175, 6.874], [-2.157, 10.767, 6.856], [-6.479, 10.805, 6.867], [2.165, 6.507, 6.87], [-2.147, 6.453, 6.888], [2.176, 4.35, 8.378], [-2.082, 8.636, 8.396], [-10.911, 12.976, 8.398], [-2.05, 4.307, 8.43], [-6.444, 8.62, 8.386], [-6.479, 12.948, 8.428], [-8.723, 13.015, 9.843], [-4.263, 8.533, 9.863], [-4.27, 12.96, 9.904], [-4.215, 4.279, 9.93], [0.12, 4.346, 10.021], [4.227, 4.429, 10.03], [-8.912, 10.867, 11.402], [-8.955, 15.119, 11.436], [-4.124, 6.45, 11.45], [0.057, 6.514, 11.524], [-4.148, 10.65, 11.614], [0.108, 2.22, 11.643], [-6.872, 15.344, 12.94], [-2.105, 2.736, 13.006], [-1.848, 10.215, 13.052], [-2.066, 6.508, 13.218], [-4.624, 12.792, 13.308], [-10.752, 14.718, 13.431], [-5.425, 9.388, 13.704], [-7.997, 11.947, 13.695], [-1.282, 8.482, 15.09], [-10.363, 12.466, 15.022], [-2.295, 4.498, 15.098], [-6.458, 13.702, 15.135], [-9.13, 16.308, 15.169], [-0.041, 1.944, 15.228], [-5.123, 7.145, 15.24], [-7.634, 9.754, 15.244], [-3.771, 11.07, 15.323], [1.413, 5.866, 15.285], [1.609, 3.608, 15.847], [-0.837, 6.242, 15.837], [-8.729, 14.091, 15.818], [-3.465, 8.776, 15.843], [-6.023, 11.42, 15.958], [-4.09, 5.365, 16.55], [-9.404, 10.658, 16.664], [-12.028, 13.226, 16.677], [-1.605, 2.822, 16.805], [-6.701, 7.997, 16.844], [-9.726, 12.873, 17.727], [-1.897, 5.066, 17.796], [0.731, 2.499, 17.876], [-1.348, 8.018, 17.84], [-6.561, 13.2, 17.85], [-4.356, 7.617, 17.864], [-7.042, 10.212, 17.885], [-9.229, 15.844, 17.93], [-3.89, 10.593, 18.026], [1.182, 5.433, 17.985], [3.394, 5.112, 18.811], [0.797, 7.671, 18.801], [-1.687, 10.267, 18.765], [-4.389, 12.846, 18.811], [-7.018, 15.455, 18.736], [-0.142, 4.233, 19.571], [-2.679, 6.868, 19.528], [-5.319, 9.419, 19.542], [-7.927, 12.039, 19.463], [-10.507, 14.612, 19.55], [0.197, 2.006, 20.581], [-2.394, 4.661, 20.48], [-4.979, 7.229, 20.558], [-7.602, 9.836, 20.526], [-10.164, 12.377, 20.449], [1.527, 5.915, 20.652], [-1.075, 8.542, 20.547], [-3.71, 11.143, 20.694], [-6.295, 13.726, 20.556], [-8.874, 16.291, 20.647], [1.864, 3.625, 21.62], [-0.68, 6.258, 21.583], [-3.295, 8.878, 21.613], [-5.92, 11.483, 21.577], [-8.504, 14.046, 21.561], [-1.517, 2.661, 22.378], [-4.113, 5.34, 22.312], [-6.7, 7.966, 22.333], [-9.342, 10.534, 22.318], [-11.935, 13.107, 22.352]]}}, {"contact_face": "(100)", "contact_strains_percent": [6.1, -1.8], "area_angstrom2": 111.9, "formula": "As52In56Pt50Si40", "electron_barrier_eV": -0.25, "hole_barrier_eV": 0.5, "interface_energy_J_per_m2": 0.6, "k_mesh": [4, 2, 1], "largest_force_eV_per_angstrom": 0.116, "relaxation_settled": true, "thickest_mixed_layer_angstrom": 0.0, "contact_atoms": 90, "contact_atoms_over_3.6_angstrom_from_the_semiconductors": 56, "structure_from_the_learned_potential": {"lattice_angstrom": [[4.319, 8.638, 0.0], [-8.638, 8.638, 0.0], [-0.706, 5.062, 39.829]], "species": ["Pt", "Pt", "Pt", "Pt", "Pt", "Pt", "Pt", "Pt", "Pt", "Pt", "Si", "Si", "Si", "Si", "Si", "Si", "Si", "Si", "Si", "Si", "Pt", "Pt", "Pt", "Pt", "Pt", "Pt", "Pt", "Pt", "Pt", "Pt", "As", "As", "As", "In", "In", "In", "In", "In", "In", "In", "As", "As", "As", "As", "As", "As", "In", "In", "In", "In", "In", "In", "As", "As", "As", "As", "As", "As", "In", "In", "In", "In", "In", "In", "As", "As", "As", "As", "As", "As", "In", "In", "In", "In", "In", "In", "As", "As", "As", "As", "As", "As", "In", "In", "In", "In", "In", "In", "As", "As", "As", "As", "As", "As", "In", "In", "In", "In", "In", "In", "As", "As", "As", "As", "As", "As", "In", "In", "In", "In", "In", "In", "As", "As", "As", "As", "As", "As", "In", "In", "In", "In", "In", "In", "As", "As", "As", "As", "As", "As", "In", "In", "In", "In", "In", "In", "In", "As", "Pt", "Pt", "Pt", "Pt", "Pt", "Pt", "Pt", "Pt", "Pt", "Pt", "Si", "Si", "Si", "Si", "Si", "Si", "Si", "Si", "Si", "Si", "Pt", "Pt", "Pt", "Pt", "Pt", "Pt", "Pt", "Pt", "Pt", "Pt", "Si", "Si", "Si", "Si", "Si", "Si", "Si", "Si", "Si", "Si", "Pt", "Pt", "Pt", "Pt", "Pt", "Pt", "Pt", "Pt", "Pt", "Pt", "Si", "Si", "Si", "Si", "Si", "Si", "Si", "Si", "Si", "Si"], "cartesian_positions_angstrom": [[-6.192, 7.663, -16.613], [-0.992, 12.843, -16.594], [-7.072, 11.082, -16.554], [-3.295, 6.674, -16.551], [-2.426, 3.216, -16.56], [-0.135, 9.369, -16.524], [-4.165, 10.115, -16.505], [2.719, 8.418, -16.498], [0.732, 5.948, -16.46], [-5.062, 13.59, -16.42], [-4.099, 15.716, -15.451], [-1.465, 5.345, -15.399], [-2.352, 8.788, -15.337], [-3.292, 12.298, -15.329], [-0.646, 1.846, -15.335], [-4.889, 6.205, -14.738], [0.272, 11.468, -14.708], [-5.747, 9.694, -14.685], [2.026, 4.707, -14.519], [1.166, 8.047, -14.534], [-1.813, 3.439, -13.863], [-6.628, 7.588, -13.866], [-2.702, 6.831, -13.852], [1.172, 2.546, -13.819], [-1.502, 12.843, -13.826], [-3.538, 10.392, -13.796], [3.465, 8.549, -13.792], [-0.618, 9.48, -13.764], [-4.401, 14.031, -13.657], [0.187, 6.018, -13.642], [-4.427, 8.255, -12.639], [-3.61, 4.712, -12.579], [-5.254, 11.872, -12.568], [1.62, 10.02, -12.212], [-7.678, 9.316, -11.89], [2.333, 6.558, -11.857], [-0.067, 3.852, -11.759], [-2.587, 14.603, -11.656], [-1.912, 10.71, -11.648], [-1.476, 6.757, -11.455], [-6.478, 13.066, -10.117], [2.098, 8.596, -10.036], [-1.923, 4.506, -9.928], [-2.125, 12.723, -9.933], [-2.104, 8.739, -9.888], [-6.644, 8.148, -9.857], [-4.354, 8.599, -8.479], [-4.235, 4.332, -8.469], [-4.346, 12.876, -8.446], [4.214, 8.611, -8.352], [0.038, 8.694, -8.365], [0.146, 4.436, -8.293], [0.008, 2.178, -6.894], [0.017, 6.576, -6.806], [0.029, 10.853, -6.881], [-4.313, 6.468, -6.913], [-4.345, 10.739, -6.91], [-4.354, 15.047, -6.887], [-6.478, 6.478, -5.344], [-6.478, 10.797, -5.344], [2.16, 6.478, -5.344], [-2.16, 2.16, -5.344], [-2.16, 6.478, -5.344], [-2.16, 10.797, -5.344], [-6.478, 8.638, -3.818], [-6.478, 12.957, -3.818], [2.16, 8.638, -3.818], [-2.16, 4.319, -3.818], [-2.16, 8.638, -3.818], [-2.16, 12.957, -3.818], [0.0, 12.957, -2.29], [-4.319, 8.638, -2.29], [-4.319, 12.957, -2.29], [-4.319, 17.276, -2.29], [0.0, 4.319, -2.29], [0.0, 8.638, -2.29], [-4.319, 6.478, -0.764], [-4.319, 10.797, -0.764], [-4.319, 15.116, -0.764], [0.0, 2.16, -0.764], [0.0, 6.478, -0.764], [0.0, 10.797, -0.764], [-2.16, 2.16, 0.764], [-2.16, 6.478, 0.764], [-2.16, 10.797, 0.764], [-2.16, 15.116, 0.764], [-6.478, 10.797, 0.764], [2.16, 6.478, 0.764], [-2.16, 4.319, 2.29], [-2.16, 8.638, 2.29], [-2.16, 12.957, 2.29], [-6.478, 8.638, 2.29], [-6.478, 12.957, 2.29], [2.16, 8.638, 2.29], [-4.319, 17.276, 3.818], [0.0, 4.319, 3.818], [0.0, 8.638, 3.818], [0.0, 12.957, 3.818], [-4.319, 8.638, 3.818], [-4.319, 12.957, 3.818], [0.0, 2.16, 5.344], [0.0, 6.478, 5.344], [0.0, 10.797, 5.344], [-4.319, 6.478, 5.344], [-4.319, 10.797, 5.344], [-4.319, 15.116, 5.344], [-2.156, 15.113, 6.899], [-6.477, 10.776, 6.881], [2.173, 6.473, 6.825], [2.156, 10.821, 6.854], [-2.176, 6.472, 6.854], [-2.162, 10.843, 6.88], [2.132, 8.629, 8.333], [-2.228, 8.645, 8.346], [-6.337, 12.982, 8.355], [-2.2, 4.322, 8.411], [-6.579, 8.627, 8.45], [-2.112, 12.968, 8.494], [0.073, 4.372, 9.71], [-0.041, 8.578, 9.788], [-4.373, 8.673, 9.89], [4.169, 8.562, 9.976], [-4.263, 13.029, 10.041], [-4.285, 4.337, 10.085], [0.295, 2.228, 11.21], [0.047, 6.439, 11.353], [-0.049, 10.596, 11.449], [-4.304, 10.806, 11.507], [-4.314, 6.594, 11.525], [-4.457, 15.145, 11.692], [-2.008, 6.86, 12.984], [-2.213, 10.369, 13.052], [-6.517, 7.064, 13.035], [-6.376, 10.786, 13.149], [-0.862, 3.346, 13.206], [1.95, 6.063, 13.282], [1.239, 9.548, 13.55], [-4.107, 4.355, 13.996], [1.171, 3.99, 14.984], [0.296, 7.424, 15.076], [-6.642, 8.927, 15.084], [-1.82, 4.992, 15.105], [-2.529, 8.455, 15.121], [-4.278, 15.255, 15.138], [-3.412, 11.757, 15.186], [-0.942, 1.458, 15.206], [-0.581, 10.899, 15.248], [-1.478, 14.365, 15.274], [-4.457, 9.696, 15.735], [-5.223, 13.15, 15.734], [2.538, 7.95, 15.87], [-3.572, 6.434, 15.954], [-2.664, 2.88, 16.053], [0.992, 2.048, 16.516], [0.052, 5.525, 16.608], [-0.8, 8.952, 16.718], [-1.742, 12.451, 16.757], [-6.942, 7.228, 16.809], [1.862, 4.181, 17.717], [-5.902, 9.394, 17.766], [0.994, 7.616, 17.824], [-2.194, 4.902, 17.854], [-3.046, 8.367, 17.853], [-4.832, 15.293, 17.909], [0.081, 11.098, 17.931], [-5.074, 5.905, 17.922], [-3.946, 11.876, 17.912], [-1.337, 1.455, 17.94], [-8.215, 8.714, 18.8], [-0.415, 3.517, 18.75], [-1.287, 6.973, 18.792], [-2.192, 10.446, 18.831], [-3.055, 13.906, 18.858], [-5.672, 11.269, 19.476], [2.11, 6.072, 19.523], [1.258, 9.534, 19.539], [-3.909, 4.365, 19.552], [-4.776, 7.843, 19.501], [-6.567, 9.192, 20.504], [1.2, 3.995, 20.476], [0.344, 7.464, 20.548], [-0.522, 10.911, 20.618], [-5.691, 5.757, 20.592], [-0.822, 1.545, 20.657], [-1.673, 5.001, 20.586], [-2.532, 8.466, 20.577], [-3.398, 11.906, 20.615], [-4.255, 15.387, 20.632], [2.593, 8.107, 21.658], [-2.598, 2.917, 21.648], [-3.446, 6.37, 21.621], [-4.314, 9.82, 21.599], [-5.173, 13.292, 21.598], [0.85, 2.016, 22.325], [-0.03, 5.477, 22.31], [-0.866, 8.945, 22.342], [-1.729, 12.394, 22.342], [-6.923, 7.202, 22.358]]}, "structure_relaxed_in_r2scan": {"lattice_angstrom": [[4.319, 8.638, 0.0], [-8.638, 8.638, 0.0], [-0.696, 5.08, 39.828]], "species": ["Pt", "Pt", "Pt", "Pt", "Pt", "Pt", "Pt", "Pt", "Pt", "Pt", "Si", "Si", "Si", "Si", "Si", "Si", "Si", "Si", "Si", "Si", "Pt", "Pt", "Pt", "Pt", "Pt", "Pt", "Pt", "Pt", "Pt", "Pt", "As", "As", "As", "In", "In", "In", "In", "In", "In", "In", "As", "As", "As", "As", "As", "As", "In", "In", "In", "In", "In", "In", "As", "As", "As", "As", "As", "As", "In", "In", "In", "In", "In", "In", "As", "As", "As", "As", "As", "As", "In", "In", "In", "In", "In", "In", "As", "As", "As", "As", "As", "As", "In", "In", "In", "In", "In", "In", "As", "As", "As", "As", "As", "As", "In", "In", "In", "In", "In", "In", "As", "As", "As", "As", "As", "As", "In", "In", "In", "In", "In", "In", "As", "As", "As", "As", "As", "As", "In", "In", "In", "In", "In", "In", "As", "As", "As", "As", "As", "As", "In", "In", "In", "In", "In", "In", "In", "As", "Pt", "Pt", "Pt", "Pt", "Pt", "Pt", "Pt", "Pt", "Pt", "Pt", "Si", "Si", "Si", "Si", "Si", "Si", "Si", "Si", "Si", "Si", "Pt", "Pt", "Pt", "Pt", "Pt", "Pt", "Pt", "Pt", "Pt", "Pt", "Si", "Si", "Si", "Si", "Si", "Si", "Si", "Si", "Si", "Si", "Pt", "Pt", "Pt", "Pt", "Pt", "Pt", "Pt", "Pt", "Pt", "Pt", "Si", "Si", "Si", "Si", "Si", "Si", "Si", "Si", "Si", "Si"], "cartesian_positions_angstrom": [[-6.169, 7.672, -16.661], [-0.968, 12.85, -16.675], [-7.032, 11.119, -16.593], [-3.297, 6.663, -16.556], [-2.413, 3.17, -16.555], [-0.128, 9.419, -16.561], [-4.179, 10.099, -16.528], [2.706, 8.397, -16.46], [0.746, 6.001, -16.466], [-5.072, 13.608, -16.41], [-4.089, 15.706, -15.449], [-1.46, 5.345, -15.426], [-2.378, 8.77, -15.352], [-3.315, 12.28, -15.322], [-0.635, 1.828, -15.331], [-4.873, 6.221, -14.761], [0.296, 11.457, -14.705], [-5.724, 9.702, -14.689], [2.044, 4.698, -14.497], [1.176, 8.014, -14.477], [-1.783, 3.436, -13.87], [-6.604, 7.601, -13.914], [-2.691, 6.803, -13.837], [1.201, 2.528, -13.873], [-1.472, 12.851, -13.917], [-3.533, 10.368, -13.809], [3.458, 8.503, -13.772], [-0.612, 9.455, -13.826], [-4.378, 13.989, -13.672], [0.201, 5.966, -13.666], [-4.391, 8.24, -12.611], [-3.596, 4.673, -12.588], [-5.227, 11.832, -12.529], [1.622, 9.993, -12.241], [-7.675, 9.297, -11.925], [2.311, 6.563, -11.852], [-0.025, 3.77, -11.741], [-2.542, 14.583, -11.705], [-1.844, 10.685, -11.69], [-1.398, 6.728, -11.462], [-6.499, 13.124, -10.041], [2.048, 8.614, -10.011], [-1.88, 4.527, -9.9], [-2.09, 12.709, -9.957], [-2.117, 8.722, -9.917], [-6.649, 8.135, -9.877], [-4.36, 8.609, -8.488], [-4.196, 4.35, -8.489], [-4.335, 12.874, -8.477], [4.202, 8.619, -8.374], [0.004, 8.726, -8.357], [0.15, 4.479, -8.252], [0.009, 2.187, -6.886], [0.008, 6.616, -6.777], [0.019, 10.885, -6.87], [-4.315, 6.478, -6.91], [-4.338, 10.749, -6.907], [-4.35, 15.051, -6.891], [-6.478, 6.478, -5.344], [-6.478, 10.797, -5.344], [2.16, 6.478, -5.344], [-2.16, 2.16, -5.344], [-2.16, 6.478, -5.344], [-2.16, 10.797, -5.344], [-6.478, 8.638, -3.818], [-6.478, 12.957, -3.818], [2.16, 8.638, -3.818], [-2.16, 4.319, -3.818], [-2.16, 8.638, -3.818], [-2.16, 12.957, -3.818], [0.0, 12.957, -2.29], [-4.319, 8.638, -2.29], [-4.319, 12.957, -2.29], [-4.319, 17.276, -2.29], [0.0, 4.319, -2.29], [0.0, 8.638, -2.29], [-4.319, 6.478, -0.764], [-4.319, 10.797, -0.764], [-4.319, 15.116, -0.764], [0.0, 2.16, -0.764], [0.0, 6.478, -0.764], [0.0, 10.797, -0.764], [-2.16, 2.16, 0.764], [-2.16, 6.478, 0.764], [-2.16, 10.797, 0.764], [-2.16, 15.116, 0.764], [-6.478, 10.797, 0.764], [2.16, 6.478, 0.764], [-2.16, 4.319, 2.29], [-2.16, 8.638, 2.29], [-2.16, 12.957, 2.29], [-6.478, 8.638, 2.29], [-6.478, 12.957, 2.29], [2.16, 8.638, 2.29], [-4.319, 17.276, 3.818], [0.0, 4.319, 3.818], [0.0, 8.638, 3.818], [0.0, 12.957, 3.818], [-4.319, 8.638, 3.818], [-4.319, 12.957, 3.818], [0.0, 2.16, 5.344], [0.0, 6.478, 5.344], [0.0, 10.797, 5.344], [-4.319, 6.478, 5.344], [-4.319, 10.797, 5.344], [-4.319, 15.116, 5.344], [-2.155, 15.12, 6.906], [-6.479, 10.769, 6.893], [2.172, 6.472, 6.834], [2.154, 10.805, 6.853], [-2.176, 6.473, 6.864], [-2.164, 10.832, 6.883], [2.116, 8.627, 8.335], [-2.24, 8.647, 8.352], [-6.359, 12.981, 8.354], [-2.234, 4.305, 8.39], [-6.594, 8.623, 8.466], [-2.133, 12.965, 8.481], [0.032, 4.344, 9.696], [-0.054, 8.579, 9.81], [-4.378, 8.671, 9.917], [4.136, 8.574, 10.01], [-4.281, 13.032, 10.044], [-4.314, 4.312, 10.081], [0.332, 2.229, 11.205], [-0.039, 6.413, 11.313], [-0.038, 10.585, 11.496], [-4.301, 10.829, 11.507], [-4.352, 6.567, 11.518], [-4.503, 15.137, 11.704], [-2.059, 6.853, 12.997], [-2.234, 10.354, 13.079], [-6.546, 7.008, 13.039], [-6.36, 10.806, 13.176], [-0.875, 3.266, 13.223], [1.858, 6.026, 13.205], [1.225, 9.516, 13.636], [-4.094, 4.346, 13.967], [1.164, 4.01, 14.986], [0.345, 7.349, 15.113], [-6.64, 8.896, 15.055], [-1.796, 4.974, 15.13], [-2.538, 8.442, 15.139], [-4.244, 15.241, 15.188], [-3.414, 11.746, 15.238], [-0.958, 1.468, 15.27], [-0.588, 10.904, 15.28], [-1.438, 14.357, 15.28], [-4.478, 9.689, 15.637], [-5.228, 13.133, 15.711], [2.563, 7.93, 15.854], [-3.548, 6.428, 15.92], [-2.681, 2.887, 16.025], [1.02, 2.056, 16.49], [0.044, 5.5, 16.662], [-0.765, 8.944, 16.691], [-1.719, 12.474, 16.786], [-6.897, 7.223, 16.804], [1.897, 4.214, 17.716], [-5.862, 9.41, 17.724], [1.038, 7.659, 17.832], [-2.171, 4.9, 17.902], [-2.998, 8.378, 17.879], [-4.807, 15.301, 17.927], [0.131, 11.156, 17.948], [-5.007, 5.951, 17.927], [-3.916, 11.891, 17.952], [-1.322, 1.458, 17.99], [-8.194, 8.724, 18.764], [-0.401, 3.515, 18.739], [-1.257, 6.98, 18.761], [-2.162, 10.463, 18.818], [-3.02, 13.928, 18.834], [-5.657, 11.263, 19.458], [2.125, 6.068, 19.511], [1.257, 9.529, 19.536], [-3.898, 4.371, 19.568], [-4.748, 7.862, 19.487], [-6.552, 9.189, 20.447], [1.209, 3.972, 20.452], [0.341, 7.427, 20.526], [-0.519, 10.872, 20.621], [-5.679, 5.755, 20.577], [-0.804, 1.559, 20.694], [-1.648, 5.014, 20.637], [-2.492, 8.475, 20.599], [-3.336, 11.942, 20.638], [-4.219, 15.407, 20.634], [2.629, 8.12, 21.645], [-2.58, 2.935, 21.65], [-3.416, 6.382, 21.62], [-4.254, 9.848, 21.592], [-5.129, 13.308, 21.586], [0.881, 2.034, 22.321], [-0.002, 5.512, 22.324], [-0.837, 8.973, 22.358], [-1.704, 12.434, 22.354], [-6.914, 7.228, 22.36]]}}, {"contact_face": "(100)", "contact_strains_percent": [6.9, -2.6], "area_angstrom2": 111.9, "formula": "As48In51Pt61Si50", "electron_barrier_eV": -0.49, "hole_barrier_eV": 0.74, "interface_energy_J_per_m2": 0.81, "k_mesh": [4, 2, 1], "largest_force_eV_per_angstrom": 0.079, "relaxation_settled": true, "thickest_mixed_layer_angstrom": 1.0, "contact_atoms": 111, "contact_atoms_over_3.6_angstrom_from_the_semiconductors": 76, "structure_from_the_learned_potential": {"lattice_angstrom": [[4.319, 8.638, 0.0], [-8.638, 8.638, 0.0], [-2.785, -3.743, 40.039]], "species": ["Pt", "Pt", "Pt", "Pt", "Pt", "Pt", "Pt", "Pt", "Pt", "Pt", "Si", "Si", "Si", "Si", "Si", "Si", "Si", "Si", "Si", "Si", "Pt", "Pt", "Pt", "Pt", "Pt", "Pt", "Pt", "Pt", "Pt", "Pt", "In", "In", "In", "In", "As", "As", "In", "In", "In", "Pt", "As", "As", "As", "As", "As", "As", "As", "In", "In", "In", "In", "In", "In", "As", "As", "As", "As", "As", "As", "In", "In", "In", "In", "In", "In", "As", "As", "As", "As", "As", "As", "In", "In", "In", "In", "In", "In", "As", "As", "As", "As", "As", "As", "In", "In", "In", "In", "In", "In", "As", "As", "As", "As", "As", "As", "In", "In", "In", "In", "In", "In", "As", "As", "As", "As", "As", "As", "In", "In", "In", "In", "In", "In", "As", "As", "As", "As", "As", "As", "In", "In", "In", "In", "In", "In", "As", "In", "In", "As", "As", "Pt", "Pt", "Pt", "Pt", "Pt", "Pt", "Pt", "Pt", "Pt", "Pt", "Si", "Si", "Si", "Si", "Si", "Si", "Si", "Si", "Si", "Si", "Pt", "Pt", "Pt", "Pt", "Pt", "Pt", "Pt", "Pt", "Pt", "Pt", "Si", "Si", "Si", "Si", "Si", "Si", "Si", "Si", "Si", "Si", "Pt", "Pt", "Pt", "Pt", "Pt", "Pt", "Pt", "Pt", "Pt", "Pt", "Si", "Si", "Si", "Si", "Si", "Si", "Si", "Si", "Si", "Si", "Pt", "Pt", "Pt", "Pt", "Pt", "Pt", "Pt", "Pt", "Pt", "Pt", "Si", "Si", "Si", "Si", "Si", "Si", "Si", "Si", "Si", "Si"], "cartesian_positions_angstrom": [[-2.579, 3.86, -16.738], [-5.139, 9.044, -16.714], [-2.441, 7.843, -16.736], [-1.73, 10.78, -16.664], [-5.932, 6.149, -16.692], [0.875, 5.593, -16.637], [-4.305, 16.012, -16.596], [-5.07, 13.053, -16.648], [0.957, 9.59, -16.609], [0.09, 2.682, -16.575], [-6.352, 10.959, -15.706], [-2.903, 12.732, -15.641], [-3.766, 5.786, -15.618], [-0.332, 7.49, -15.504], [3.09, 9.392, -15.439], [-3.388, 9.053, -14.84], [-6.926, 7.433, -14.724], [2.497, 5.587, -14.702], [-0.071, 10.739, -14.679], [-0.866, 3.768, -14.666], [-3.171, 4.063, -14.058], [-1.488, 13.99, -14.078], [-2.367, 7.029, -14.077], [-5.131, 12.148, -14.01], [-2.421, 11.022, -13.979], [-5.674, 9.356, -13.948], [0.882, 8.72, -13.848], [3.592, 7.574, -13.841], [0.228, 5.748, -13.792], [-1.2, 1.851, -13.229], [-3.88, 14.162, -12.58], [1.162, 3.429, -12.502], [-4.582, 7.428, -12.416], [-7.753, 9.032, -12.146], [-4.274, 10.859, -12.115], [-4.457, 4.727, -12.051], [-0.842, 9.91, -11.906], [1.8, 7.033, -11.77], [-1.559, 6.072, -11.668], [-2.254, 12.312, -11.571], [1.791, 10.714, -11.136], [2.03, 4.65, -10.227], [-1.971, 8.282, -10.086], [-6.466, 7.653, -10.039], [-2.126, 4.161, -9.856], [2.18, 8.735, -9.745], [-2.277, 13.698, -9.602], [-4.259, 8.575, -8.596], [-4.585, 12.994, -8.473], [0.116, 4.291, -8.428], [-8.5, 8.539, -8.366], [-4.304, 4.424, -8.308], [-0.044, 8.584, -8.296], [0.055, 2.123, -6.92], [0.002, 6.408, -6.84], [-0.026, 10.819, -6.893], [-4.287, 6.582, -6.835], [-4.334, 10.766, -7.037], [-4.361, 15.066, -6.822], [-6.478, 6.478, -5.344], [-6.478, 10.797, -5.344], [2.16, 6.478, -5.344], [-2.16, 2.16, -5.344], [-2.16, 6.478, -5.344], [-2.16, 10.797, -5.344], [-6.478, 8.638, -3.818], [-6.478, 12.957, -3.818], [2.16, 8.638, -3.818], [-2.16, 4.319, -3.818], [-2.16, 8.638, -3.818], [-2.16, 12.957, -3.818], [0.0, 12.957, -2.29], [-4.319, 8.638, -2.29], [-4.319, 12.957, -2.29], [-4.319, 17.276, -2.29], [0.0, 4.319, -2.29], [0.0, 8.638, -2.29], [-4.319, 6.478, -0.764], [-4.319, 10.797, -0.764], [-4.319, 15.116, -0.764], [0.0, 2.16, -0.764], [0.0, 6.478, -0.764], [0.0, 10.797, -0.764], [-2.16, 2.16, 0.764], [-2.16, 6.478, 0.764], [-2.16, 10.797, 0.764], [-2.16, 15.116, 0.764], [-6.478, 10.797, 0.764], [2.16, 6.478, 0.764], [-2.16, 4.319, 2.29], [-2.16, 8.638, 2.29], [-2.16, 12.957, 2.29], [-6.478, 8.638, 2.29], [-6.478, 12.957, 2.29], [2.16, 8.638, 2.29], [-4.319, 17.276, 3.818], [0.0, 4.319, 3.818], [0.0, 8.638, 3.818], [0.0, 12.957, 3.818], [-4.319, 8.638, 3.818], [-4.319, 12.957, 3.818], [0.0, 2.16, 5.344], [0.0, 6.478, 5.344], [0.0, 10.797, 5.344], [-4.319, 6.478, 5.344], [-4.319, 10.797, 5.344], [-4.319, 15.116, 5.344], [-2.166, 15.222, 6.862], [-6.474, 10.811, 6.858], [2.181, 6.263, 6.874], [2.166, 10.936, 6.862], [-2.152, 6.464, 6.91], [-2.167, 10.949, 6.803], [-2.77, 8.737, 8.252], [2.047, 8.619, 8.156], [-1.902, 13.057, 8.365], [-2.092, 4.341, 8.594], [-6.345, 12.816, 8.595], [-7.122, 8.624, 8.569], [-0.336, 9.02, 9.076], [-3.904, 12.545, 9.934], [-4.227, 4.972, 10.104], [-6.384, 10.527, 10.357], [3.274, 8.861, 10.412], [-0.732, 3.775, 10.852], [-0.193, 6.89, 10.798], [-6.793, 7.094, 10.868], [-3.32, 8.734, 10.877], [2.57, 5.445, 11.262], [0.126, 10.611, 11.248], [-4.333, 10.914, 12.204], [-4.478, 6.771, 12.232], [-0.969, 8.64, 12.408], [-3.722, 13.794, 12.347], [2.362, 10.436, 12.391], [1.503, 3.506, 12.44], [-7.844, 9.254, 12.407], [1.724, 7.499, 12.452], [-0.889, 12.606, 12.434], [-1.698, 5.861, 12.496], [-5.528, 8.885, 13.047], [-2.137, 10.656, 13.154], [-2.929, 3.875, 13.214], [-4.645, 15.882, 13.222], [0.496, 5.506, 13.351], [-5.238, 12.373, 13.971], [-1.883, 14.096, 14.013], [-0.145, 2.056, 14.092], [-2.818, 7.231, 14.098], [0.78, 8.985, 14.13], [-5.183, 7.411, 14.989], [-1.709, 9.142, 15.065], [-4.285, 14.302, 15.085], [-4.468, 10.258, 15.042], [1.763, 10.925, 15.111], [0.894, 3.942, 15.17], [-7.92, 8.556, 15.165], [1.588, 6.838, 15.192], [-1.03, 11.995, 15.171], [-1.901, 5.126, 15.193], [2.863, 8.859, 16.063], [-4.121, 5.378, 16.003], [-6.628, 10.544, 16.033], [-0.624, 7.12, 16.043], [-3.223, 12.262, 16.011], [-6.856, 7.196, 16.877], [-0.837, 3.751, 16.907], [-3.422, 8.942, 16.849], [2.637, 5.458, 16.894], [0.049, 10.669, 16.901], [-3.596, 13.904, 17.817], [-1.864, 1.818, 17.849], [-4.458, 7.005, 17.789], [1.592, 3.536, 17.859], [-0.994, 8.736, 17.82], [-7.762, 9.303, 17.921], [-1.72, 5.854, 17.927], [-4.318, 11.033, 17.877], [1.741, 7.572, 17.926], [-0.861, 12.768, 17.905], [-4.717, 15.9, 18.833], [-3.009, 3.817, 18.847], [-5.584, 8.986, 18.818], [0.457, 5.531, 18.854], [-2.152, 10.714, 18.816], [-1.932, 14.07, 19.672], [-0.186, 1.983, 19.697], [-2.801, 7.149, 19.674], [-5.385, 12.33, 19.682], [0.673, 8.885, 19.682], [-4.326, 14.255, 20.594], [1.736, 10.81, 20.602], [-5.176, 7.35, 20.591], [0.863, 3.904, 20.642], [-1.726, 9.07, 20.57], [-7.906, 8.514, 20.666], [-1.84, 5.051, 20.682], [-4.467, 10.229, 20.652], [1.611, 6.797, 20.687], [-0.999, 11.96, 20.626], [2.888, 8.846, 21.641], [-3.998, 5.401, 21.631], [-6.6, 10.614, 21.694], [-0.573, 7.086, 21.623], [-3.155, 12.286, 21.597], [-6.852, 7.231, 22.452], [-0.806, 3.792, 22.544], [-3.391, 8.937, 22.447], [2.629, 5.513, 22.501], [0.079, 10.66, 22.443]]}, "structure_relaxed_in_r2scan": {"lattice_angstrom": [[4.319, 8.638, 0.0], [-8.638, 8.638, 0.0], [-2.773, -3.746, 40.016]], "species": ["Pt", "Pt", "Pt", "Pt", "Pt", "Pt", "Pt", "Pt", "Pt", "Pt", "Si", "Si", "Si", "Si", "Si", "Si", "Si", "Si", "Si", "Si", "Pt", "Pt", "Pt", "Pt", "Pt", "Pt", "Pt", "Pt", "Pt", "Pt", "In", "In", "In", "In", "As", "As", "In", "In", "In", "Pt", "As", "As", "As", "As", "As", "As", "As", "In", "In", "In", "In", "In", "In", "As", "As", "As", "As", "As", "As", "In", "In", "In", "In", "In", "In", "As", "As", "As", "As", "As", "As", "In", "In", "In", "In", "In", "In", "As", "As", "As", "As", "As", "As", "In", "In", "In", "In", "In", "In", "As", "As", "As", "As", "As", "As", "In", "In", "In", "In", "In", "In", "As", "As", "As", "As", "As", "As", "In", "In", "In", "In", "In", "In", "As", "As", "As", "As", "As", "As", "In", "In", "In", "In", "In", "In", "As", "In", "In", "As", "As", "Pt", "Pt", "Pt", "Pt", "Pt", "Pt", "Pt", "Pt", "Pt", "Pt", "Si", "Si", "Si", "Si", "Si", "Si", "Si", "Si", "Si", "Si", "Pt", "Pt", "Pt", "Pt", "Pt", "Pt", "Pt", "Pt", "Pt", "Pt", "Si", "Si", "Si", "Si", "Si", "Si", "Si", "Si", "Si", "Si", "Pt", "Pt", "Pt", "Pt", "Pt", "Pt", "Pt", "Pt", "Pt", "Pt", "Si", "Si", "Si", "Si", "Si", "Si", "Si", "Si", "Si", "Si", "Pt", "Pt", "Pt", "Pt", "Pt", "Pt", "Pt", "Pt", "Pt", "Pt", "Si", "Si", "Si", "Si", "Si", "Si", "Si", "Si", "Si", "Si"], "cartesian_positions_angstrom": [[-2.578, 3.86, -16.731], [-5.141, 9.05, -16.722], [-2.421, 7.854, -16.721], [-1.72, 10.782, -16.682], [-5.916, 6.143, -16.69], [0.865, 5.599, -16.64], [-4.29, 16.027, -16.601], [-5.062, 13.03, -16.635], [0.995, 9.585, -16.624], [0.076, 2.677, -16.582], [-6.374, 10.954, -15.721], [-2.899, 12.724, -15.635], [-3.763, 5.792, -15.624], [-0.316, 7.509, -15.508], [3.089, 9.407, -15.405], [-3.422, 9.06, -14.843], [-6.953, 7.409, -14.718], [2.477, 5.586, -14.721], [-0.061, 10.786, -14.736], [-0.875, 3.741, -14.665], [-3.185, 4.086, -14.058], [-1.528, 13.979, -14.09], [-2.388, 7.041, -14.1], [-5.182, 12.134, -14.015], [-2.399, 10.998, -13.996], [-5.736, 9.333, -13.98], [0.913, 8.788, -13.9], [3.596, 7.549, -13.867], [0.214, 5.733, -13.826], [-1.211, 1.859, -13.207], [-3.894, 14.14, -12.606], [1.126, 3.44, -12.503], [-4.598, 7.426, -12.474], [-7.776, 9.038, -12.138], [-4.219, 10.886, -12.142], [-4.466, 4.778, -12.057], [-0.768, 9.918, -11.93], [1.778, 7.081, -11.817], [-1.558, 6.088, -11.691], [-2.25, 12.327, -11.579], [1.805, 10.716, -11.095], [2.04, 4.677, -10.226], [-1.926, 8.3, -10.099], [-6.47, 7.641, -10.022], [-2.142, 4.19, -9.842], [2.187, 8.717, -9.728], [-2.305, 13.655, -9.586], [-4.248, 8.576, -8.638], [-4.599, 12.975, -8.441], [0.115, 4.298, -8.439], [-8.485, 8.536, -8.372], [-4.327, 4.423, -8.308], [-0.027, 8.579, -8.293], [0.054, 2.123, -6.914], [0.002, 6.405, -6.822], [-0.018, 10.821, -6.88], [-4.287, 6.589, -6.835], [-4.333, 10.747, -7.007], [-4.36, 15.068, -6.808], [-6.478, 6.478, -5.344], [-6.478, 10.797, -5.344], [2.16, 6.478, -5.344], [-2.16, 2.16, -5.344], [-2.16, 6.478, -5.344], [-2.16, 10.797, -5.344], [-6.478, 8.638, -3.818], [-6.478, 12.957, -3.818], [2.16, 8.638, -3.818], [-2.16, 4.319, -3.818], [-2.16, 8.638, -3.818], [-2.16, 12.957, -3.818], [0.0, 12.957, -2.29], [-4.319, 8.638, -2.29], [-4.319, 12.957, -2.29], [-4.319, 17.276, -2.29], [0.0, 4.319, -2.29], [0.0, 8.638, -2.29], [-4.319, 6.478, -0.764], [-4.319, 10.797, -0.764], [-4.319, 15.116, -0.764], [0.0, 2.16, -0.764], [0.0, 6.478, -0.764], [0.0, 10.797, -0.764], [-2.16, 2.16, 0.764], [-2.16, 6.478, 0.764], [-2.16, 10.797, 0.764], [-2.16, 15.116, 0.764], [-6.478, 10.797, 0.764], [2.16, 6.478, 0.764], [-2.16, 4.319, 2.29], [-2.16, 8.638, 2.29], [-2.16, 12.957, 2.29], [-6.478, 8.638, 2.29], [-6.478, 12.957, 2.29], [2.16, 8.638, 2.29], [-4.319, 17.276, 3.818], [0.0, 4.319, 3.818], [0.0, 8.638, 3.818], [0.0, 12.957, 3.818], [-4.319, 8.638, 3.818], [-4.319, 12.957, 3.818], [0.0, 2.16, 5.344], [0.0, 6.478, 5.344], [0.0, 10.797, 5.344], [-4.319, 6.478, 5.344], [-4.319, 10.797, 5.344], [-4.319, 15.116, 5.344], [-2.165, 15.236, 6.88], [-6.476, 10.784, 6.864], [2.186, 6.244, 6.894], [2.167, 10.967, 6.885], [-2.154, 6.468, 6.932], [-2.174, 10.964, 6.808], [-2.75, 8.761, 8.246], [2.088, 8.625, 8.139], [-1.882, 13.06, 8.375], [-2.088, 4.364, 8.636], [-6.263, 12.778, 8.552], [-7.118, 8.63, 8.562], [-0.296, 9.057, 9.018], [-3.857, 12.502, 9.977], [-4.233, 5.016, 10.152], [-6.402, 10.517, 10.41], [3.237, 8.844, 10.459], [-0.732, 3.738, 10.913], [-0.306, 7.021, 10.834], [-6.802, 7.128, 10.879], [-3.318, 8.773, 10.9], [2.573, 5.459, 11.232], [0.087, 10.604, 11.212], [-4.346, 10.914, 12.267], [-4.507, 6.812, 12.241], [-1.016, 8.702, 12.491], [-3.751, 13.837, 12.342], [2.294, 10.434, 12.404], [1.506, 3.546, 12.454], [-7.857, 9.24, 12.435], [1.651, 7.471, 12.466], [-0.892, 12.603, 12.456], [-1.72, 5.856, 12.503], [-5.559, 8.894, 13.079], [-2.172, 10.688, 13.244], [-2.942, 3.855, 13.249], [-4.71, 15.882, 13.239], [0.458, 5.495, 13.381], [-5.284, 12.356, 14.042], [-1.91, 14.082, 14.021], [-0.17, 2.035, 14.093], [-2.82, 7.213, 14.122], [0.752, 8.942, 14.185], [-5.169, 7.382, 14.992], [-1.695, 9.106, 15.134], [-4.272, 14.286, 15.085], [-4.454, 10.253, 15.062], [1.796, 10.872, 15.129], [0.898, 3.903, 15.166], [-7.921, 8.543, 15.166], [1.584, 6.808, 15.219], [-1.033, 11.99, 15.192], [-1.896, 5.094, 15.19], [2.868, 8.838, 16.084], [-4.112, 5.375, 16.021], [-6.635, 10.534, 16.028], [-0.616, 7.099, 16.065], [-3.224, 12.272, 16.026], [-6.834, 7.215, 16.872], [-0.812, 3.768, 16.919], [-3.422, 8.957, 16.871], [2.673, 5.474, 16.916], [0.069, 10.686, 16.904], [-3.582, 13.928, 17.816], [-1.856, 1.84, 17.847], [-4.45, 7.017, 17.791], [1.6, 3.548, 17.851], [-0.989, 8.754, 17.83], [-7.749, 9.318, 17.911], [-1.703, 5.867, 17.924], [-4.302, 11.044, 17.875], [1.764, 7.585, 17.927], [-0.847, 12.777, 17.912], [-4.696, 15.905, 18.83], [-2.986, 3.824, 18.841], [-5.574, 8.991, 18.811], [0.471, 5.529, 18.849], [-2.132, 10.726, 18.808], [-1.941, 14.069, 19.664], [-0.207, 1.955, 19.692], [-2.81, 7.146, 19.66], [-5.407, 12.302, 19.679], [0.657, 8.862, 19.677], [-4.341, 14.237, 20.572], [1.705, 10.794, 20.593], [-5.194, 7.354, 20.593], [0.843, 3.879, 20.626], [-1.735, 9.075, 20.561], [-7.92, 8.512, 20.667], [-1.849, 5.057, 20.672], [-4.497, 10.22, 20.65], [1.612, 6.79, 20.654], [-1.011, 11.975, 20.622], [2.859, 8.842, 21.609], [-4.022, 5.394, 21.584], [-6.624, 10.608, 21.683], [-0.572, 7.092, 21.603], [-3.181, 12.278, 21.569], [-6.839, 7.229, 22.44], [-0.79, 3.786, 22.518], [-3.376, 8.952, 22.432], [2.633, 5.521, 22.464], [0.066, 10.667, 22.419]]}}], "notes_on_the_results": {"notes": ["at electron barriers under 0.11 eV the Fermi level is inside r²SCAN's own conduction band, whose electrons may hold the barrier up", "the search could add or remove atoms at the chemical potentials given, as if from a reservoir, and the interface energy includes what that gained; had the two crystals been their only source, with pure elements left over, the same cells would give 1.31 J/m², or less if those elements reacted in turn"]}, "run_times": ["structure search with the learned potential PET-MAD, 4 runs (197 to 213 atoms): 703 to 1,254 s each on 16 vCPUs (AMD EPYC, Intel Xeon).", "r²SCAN relaxation in our DFT code, 3 runs (197 to 210 atoms): 340 to 441 s each on 60 vCPUs (AMD EPYC).", "r²SCAN single point in our DFT code (197 atoms): 616 s on 60 vCPUs (AMD EPYC).", "r²SCAN single point in our DFT code, 2 runs (198 to 210 atoms): 208 to 264 s each on 60 vCPUs (AMD EPYC)."]}